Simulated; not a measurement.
{"material": "amorphous Hf₅₆La₂₇Si₁₇ oxynitride with 34% N", "nominal_atomic_percent": {"Hf": 21.59, "La": 10.41, "N": 20.89, "O": 40.56, "Si": 6.55}, "how_its_cells_were_made": "The learned potential PET-MAD-S 1.6 cooled 6 melts of about 99 atoms (starting temperature 4400 to 4500 K) at 96 to 99 K/ps, with its pressure corrected to DFT's, to 45% of their starting temperature, and then to 300 K in a few ps. VASP, in r²SCAN+rVV10 without spin, then relaxed each glass's atoms and volume at 0 K. Springs kept the hot anions from pairing. So fast a quench leaves more disorder than a real glass has, and the composition may really crystallise or unmix.", "cell": "Number 2 of 6. One cell's values scatter about the glass's.", "atoms_in_the_cell": {"Hf": 21, "La": 11, "N": 21, "O": 41, "Si": 7}, "structure": {"method": "A learned potential's quench, last relaxed in r²SCAN+rVV10 by our DFT code.", "cubic_cell_side_angstrom": 11.11, "positions_angstrom": {"Hf": [[2.85, 4.09, 8.74], [7.89, 2.33, 3.77], [2.84, 10.08, 5.94], [8.51, 6.94, 1.89], [10.77, 0.77, 0.39], [5.59, 8.44, 3.51], [5.66, 8.62, 10.94], [5.37, 2.56, 10.84], [0.26, 6.33, 7.34], [6.91, 0.08, 1.16], [0.84, 0.94, 3.67], [0.29, 8.68, 1.54], [4.01, 5.81, 6.5], [8.47, 3.42, 0.32], [5.94, 0.03, 4.89], [10.97, 8.37, 4.73], [5.36, 5.32, 1.45], [8.79, 10.32, 3.57], [7.09, 5.42, 4.46], [10.83, 10.52, 7.11], [10.4, 2.61, 8.75]], "La": [[10.89, 4.81, 4.09], [7.67, 0.68, 8.73], [10.93, 5.62, 10.67], [3.12, 0.32, 9.23], [3.45, 10.58, 1.9], [2.06, 3.02, 0.95], [4.16, 3.39, 3.95], [9.23, 9.0, 10.07], [5.99, 3.15, 7.12], [6.63, 5.92, 9.27], [2.82, 7.5, 9.78]], "N": [[10.44, 3.03, 10.76], [4.19, 10.28, 4.36], [1.71, 7.4, 0.75], [9.56, 9.57, 5.58], [7.13, 9.35, 4.67], [8.99, 3.37, 5.51], [4.69, 4.84, 8.3], [6.48, 6.65, 2.85], [9.78, 8.47, 2.97], [10.44, 4.59, 7.78], [7.07, 0.54, 3.2], [5.17, 7.86, 8.96], [0.7, 2.54, 5.27], [5.78, 9.45, 1.78], [5.36, 4.84, 5.42], [6.46, 4.35, 11.07], [1.92, 8.26, 5.54], [9.68, 1.06, 4.22], [8.3, 3.16, 8.37], [10.15, 1.27, 7.1], [10.59, 6.61, 5.54]], "O": [[6.57, 3.94, 3.24], [4.48, 3.4, 1.45], [5.46, 1.65, 8.92], [7.0, 8.59, 7.25], [0.85, 10.66, 5.34], [1.39, 2.57, 8.11], [8.74, 2.81, 2.12], [1.65, 0.88, 11.07], [3.06, 3.56, 6.51], [9.9, 0.65, 9.66], [9.01, 9.81, 7.89], [3.3, 5.39, 2.19], [7.72, 5.33, 6.77], [5.88, 2.05, 5.06], [2.08, 5.01, 10.3], [9.0, 10.83, 1.41], [3.42, 2.68, 10.07], [7.44, 7.53, 0.01], [2.8, 1.03, 6.49], [10.86, 7.39, 8.92], [0.19, 1.83, 2.05], [1.55, 10.13, 7.96], [1.25, 7.02, 3.27], [3.76, 9.57, 10.71], [2.69, 5.69, 4.9], [5.01, 0.86, 0.8], [2.21, 5.94, 7.76], [2.65, 1.63, 3.07], [0.03, 9.86, 0.01], [4.5, 9.95, 7.29], [7.31, 1.72, 11.03], [3.7, 7.75, 3.41], [8.92, 5.31, 0.75], [7.26, 0.01, 6.5], [4.83, 7.61, 6.2], [6.99, 10.13, 10.42], [10.03, 7.53, 0.58], [8.89, 5.67, 3.43], [0.79, 5.0, 1.81], [1.1, 10.24, 2.65], [4.77, 6.74, 0.2]], "Si": [[1.93, 6.2, 1.89], [10.13, 2.01, 5.59], [8.88, 4.21, 7.09], [1.9, 2.38, 6.51], [8.0, 9.58, 6.34], [2.52, 7.24, 4.38], [5.37, 8.55, 7.45]]}}, "density": {"method": "The volume that VASP's r²SCAN+rVV10 gave after the learned potential's quench.", "known_error": "It was 4% from the measured density (root mean square) in 45 oxide glasses and dense films.", "g_per_cm3": 7.78}, "thermal_conductivity": {"method": "Calculated by the harmonic theory of Allen and Feldman, in r²SCAN+rVV10 without spin, by our plane-wave PAW DFT code. That relaxed the cell's atoms again at its volume, to 0.003 eV/Å, and found its force constants by perturbation theory, at 500 eV and Γ. They were interpolated to 4×4×4 wavevectors, with the long-ranged forces of the Born charges. A mode's diffusivity sums its couplings to the others by the heat flux, and we gave that sum's delta function a Gaussian's standard deviation of 1.1 meV, which is four spacings of the lower half of the modes. The modes have Bose–Einstein statistics, and the structure is frozen at every temperature. Anharmonicity, the long free paths of sound waves, any electrons' heat and a film's interfaces are left out.", "known_error": "It usually reads low, and it failed its check on films. For about 55 bulk oxide glasses at room temperature, it gave a median 0.8 of the measured value, and 0.65 to 1.1 for eight in ten. About a quarter of those were measured as diffusivities, which we multiplied by our own heat capacities. For 19 oxide and nitride films the median was 0.8 too, but that range was 0.5 to 1.6, and it predicted the changes between one laboratory's films no better than assuming none. In–Zn and In–Ga–Zn oxides read 0.45 to 0.75, and no oxide of Hf or Zr could be checked. Other temperatures are nearly unchecked, and the cold values can be much lower still, as Si₃N₄'s was at 100 K.", "cautions": ["Some of these results are doubtful; see the notes after them."], "at_300_k_w_per_m_k": 0.743, "along_x_y_and_z_at_300_k_w_per_m_k": [0.729, 0.746, 0.755], "by_temperature_w_per_m_k": {"100 K": 0.387, "150 K": 0.521, "200 K": 0.62, "250 K": 0.692, "300 K": 0.743, "400 K": 0.808, "500 K": 0.844, "600 K": 0.866}, "notes_on_the_results": {"cautions": ["In this cell, the Bragg reflections are near or over our limit for a glass, so there may be some crystalline order."]}}, "dielectric_response": {"method": "Perturbation theory in r²SCAN+rVV10 by our DFT code, on a shifted 2×2×2 mesh, with the ions' part from the harmonic modes at Γ. One soft mode can dominate that part in a cell.", "known_error": "These weren't themselves checked against measurements. In 356 oxide cells both constants were a median 2% above those of a method in VASP, whose static constant erred by about 25% against measured oxides. That one was 1.6 to 1.8 times too high for five of nine films with much La or Zr, and only 0.4 to 0.6 of the four highest measured constants, those of Nb₂O₅, SrTa₂O₆, LaLuO₃ and a bismuth borate.", "electronic_dielectric_constant": 4.95, "static_dielectric_constant": 23.4, "mean_born_charges_e": {"Hf": 4.68, "La": 4.23, "N": -3.05, "O": -2.55, "Si": 3.36}}, "run_times": ["r²SCAN+rVV10 relaxation, perturbation theory with a field and Allen–Feldman sums in our DFT code (101 atoms): 900 s on 16 vCPUs (AMD EPYC)."]}